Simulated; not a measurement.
{"formula": "Ra3SrSe4", "space_group": "Cmmm", "property": "relaxed structure and formation energy", "method": {"name": "r²SCAN+rVV10", "program": "dft", "known_error": "On compounds with a large volume per atom in our tests, it missed measured formation enthalpies by 0.06 eV per atom and volumes by 1.7% on average."}, "notes": ["A learned potential took the relaxation's first steps, and DFT finished it. No distortion of lower symmetry was looked for, except any that an order of spins or orbitals brings, so the crystal may be unstable against one.", "The values with spin–orbit coupling rest on a further run, with no atom moved. All the others leave it out.", "The hull is built from a list of measured and predicted phases of these elements, in the same method. Most of those were relaxed by a learned potential and then loosely by DFT, which in a few left the potential's cell as it was.", "A label such as Ra1 counts that element's sites, in the structure's order.", "The formation energy is relative to bcc Ra, fcc Sr (ferromagnetic in r²SCAN+rVV10, unlike the real metal; the moments lower that metal by about 8 meV per Sr atom) and trigonal Se.", "Our list of phases has no other structure of this formula, so none was compared.", "Nearly all the compounds of Ra from which the hull is built are copies of like elements' compounds, so a missing competing phase is likelier than usual.", "Radium has no stable isotope, so this crystal is radioactive.", "The gap in r²SCAN+rVV10 is typically 20 to 30% too narrow, by our tests.", "With spin–orbit coupling a gap in r²SCAN+rVV10 is usually too narrow, so it needn't be nearer the real one than the gap without."], "structure": {"cell": {"a": 9.447, "b": 13.344, "c": 4.716}, "sites": [["Ra", "2a", 0, 0, 0], ["Ra", "4f", 0.25, 0.25, 0.5], ["Sr", "2b", 0.5, 0, 0], ["Se", "4h", 0.2634, 0, 0.5], ["Se", "4i", 0, 0.2574, 0]], "relaxed_in": "r²SCAN+rVV10", "before_relaxation": {"source": "a guess, made by putting other elements into another crystal's structure, with its cell estimated from like compounds, by learned potentials and a fit to DFT's volumes", "space_group": "Cmmm", "cell": {"a": 9.48, "b": 13.39, "c": 4.743}, "sites": [["Ra", "2a", 0, 0, 0], ["Ra", "4f", 0.25, 0.25, 0.5], ["Sr", "2b", 0.5, 0, 0], ["Se", "4h", 0.2669, 0, 0.5], ["Se", "4i", 0, 0.2576, 0]]}}, "values": {"formation_energy_eV_per_atom": -2.257, "energy_above_hull_meV_per_atom": 28, "cohesive_energy_eV_per_atom": 4.48, "band_gap_eV": 2.46, "gap_is_direct": false, "least_direct_gap_eV": 2.48, "density_g_per_cm3": 6.04, "volume_Å3_per_atom": 37.16, "magnetic_order": "none", "formation_energy_with_spin_orbit_eV_per_atom": -2.258, "band_gap_with_spin_orbit_eV": 2.24, "least_direct_gap_with_spin_orbit_eV": 2.24, "dimensions_of_bonding": 3, "is_polar": false, "nearest_neighbours_Å": {"Sr–Se": 3.24, "Ra–Se": 3.34}, "neighbours": {"Ra1": "6 Se at 3.43 Å [RaSe₆ octahedron, angles 87 to 93°]", "Ra2": "6 Se at 3.34 Å [RaSe₆ octahedron, angles 87 to 93°]", "Sr": "6 Se (2 at 3.24 and 4 at 3.25 Å) [SrSe₆ octahedron, angles 87 to 93°]", "Se1": "2 Sr at 3.25 Å and 4 Ra (2 at 3.34 and 2 at 3.43 Å)", "Se2": "1 Sr at 3.24 Å and 5 Ra (4 at 3.34 and 1 at 3.43 Å)"}, "lowest_mixture_of_other_formulas": [{"formula": "RaSe", "space_group": "Fm-3m", "share_of_atoms": 0.75, "formation_energy_eV_per_atom": -2.251, "structure_is_by_analogy": true}, {"formula": "SrSe", "space_group": "Fm-3m", "share_of_atoms": 0.25, "formation_energy_eV_per_atom": -2.388, "structure_is_from": "the Materials Project"}], "energy_above_that_mixture_meV_per_atom": 28}, "notes_on_the_results": {"notes": ["Through its 6 Se, Ra1 shares edges with 10 Ra and 2 Sr, and corners with 6 Sr. Through its 6 Se, Ra2 shares edges with 8 Ra and 4 Sr, and corners with 6 Ra (Ra–Se–Ra 176 to 177°). Through its 6 Se, Sr shares edges with 10 Ra and 2 Sr, and corners with 6 Ra.", "The relaxed crystal is itself among the listed phases, one built by analogy with a form of Ba₃SrSe₄.", "No moments survive from a start with parallel spins.", "The band gap is indirect, from Γ to the zone-boundary point k = (0, 1, 0.5). The least direct gap lies at the zone-boundary point k = (0, 1, 0.5). Here k is in the reciprocal axes of the conventional cell."]}, "run_times": {"relaxation_and_ground_state": ["The learned potential PET-MAD, first guess at the structure, which DFT may not use (8 atoms): 9 s on 4 vCPUs (AMD EPYC).", "r²SCAN+rVV10 single point, 2 runs (8 atoms): 17 s (24 k-points) and 41 s (32 k-points, spin-polarised) on 4 vCPUs (Intel Xeon).", "r²SCAN+rVV10 relaxation (8 atoms, 32 k-points, 7 steps): 95 s on 4 vCPUs (Intel Xeon).", "r²SCAN+rVV10 relaxation (8 atoms, 120 k-points, 3 steps): 27 s on 16 vCPUs (Intel Xeon).", "r²SCAN+rVV10 single point with band energies (8 atoms, 32 k-points, bands at 64 k-points): 13 s on 16 vCPUs (Intel Xeon).", "r²SCAN+rVV10 single point with band energies (8 atoms, 32 k-points, bands at 25 k-points): 42 s on 4 vCPUs (Intel Xeon).", "r²SCAN+rVV10+SOC single point with band energies, 2 runs (8 atoms, 24 k-points): 22 s (bands at 9 k-points) and 5.2 min (with a search for the band edges over many further k-points) on 16 vCPUs.", "Together these used 1.9 vCPU-hours."]}}